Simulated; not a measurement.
{"formula": "Mg2MoPd9", "space_group": "P4/mmm", "property": "optical response and colour of a metal", "method": {"name": "r²SCAN", "program": "dft", "known_error": "In our tests on 21 metals, its reflectance near 633 nm missed the measured one by 4 percentage points in the median, but by 19 to 28 in copper, TiN and AuAl₂, and in an earlier test by 38 in VN."}, "notes": ["The spectrum is that of independent particles, without local fields or spin–orbit coupling. The free electrons' damping isn't calculated, but taken as 0.1 eV. The transitions between bands are smeared by 0.1 eV, and their lifetimes, which would smooth peaks and dips, are left out.", "A reflectance is a flat surface's at normal incidence, and the colour is that of its mirror reflection in daylight. They and ε are means over polarisations. The film is free-standing and has that mean ε, and the sunlight is AM1.5G. The sphere is far smaller than the wavelength, and a value for a range is a mean over photon energy.", "The lowest plasmon is taken as the first energy at which ε₁ rises through zero with an ε₂ under 2, or under 5 if that zero is sharp. The strongest peak of energy loss can lie far higher. Over 8 eV ε₁ often grazes zero, so the plasmon can be many eV wide, and another zero could have counted. Its energy hasn't been tested against measurement."], "structure": {"cell": {"a": 3.906, "c": 11.859}, "sites": [["Mg", "2g", 0, 0, 0.3364], ["Mo", "1a", 0, 0, 0], ["Pd", "1c", 0.5, 0.5, 0], ["Pd", "2e", 0, 0.5, 0.5], ["Pd", "2h", 0.5, 0.5, 0.329], ["Pd", "4i", 0, 0.5, 0.1592]], "relaxed_in": "r²SCAN", "starting_structure": "a calculated one from the Alexandria database"}, "values": {"unscreened_plasma_energy_of_free_electrons_eV": 3.42, "least_unscreened_plasma_energy_over_polarisations_eV": 2.34, "polarisation_of_plasmon_and_onset": "across c", "lowest_plasmon_eV": 8.18, "interband_onset_eV": null, "reflectance_percent": {"450 nm": 62, "550 nm": 62, "633 nm": 65, "650 nm": 66}, "permittivity_at_633_nm": {"ε1": -9.2, "ε2": 25}, "interband_ε2": {"0.5 eV": 68, "0.75 eV": 65, "1 eV": 56, "1.25 eV": 42, "1.5 eV": 50, "2 eV": 24, "3 eV": 17, "5 eV": 5.6}, "plasmonic_quality_−ε1/ε2_at_633_nm": 0.36, "colour_CIELAB": {"L*": 83, "a*": 1, "b*": 0, "C*": 1}, "sunlight_absorbed_by_an_opaque_piece_percent": 34, "daylight_through_a_10_nm_film_percent": 17, "width_of_hyperbolic_range_eV": 0.0, "absorption_of_a_small_sphere_in_water_um2_per_um3": {"400 to 700 nm": 12, "700 to 1350 nm": 3.1}, "mean_interband_ε2_from_800_to_2500_nm": 55}, "ground_state": {"method": "r²SCAN", "program": "dft", "energy_above_hull_meV_per_atom": 12, "magnetic_order": "none"}, "notes_on_the_results": {"notes": ["The free electrons' plasma energy is 3.42 eV (3.8 across c and 2.3 along c). The plasmon is given for light polarised across c, where the crystal conducts best. That polarisation's ε₁ first rises through zero at 0.57 eV, but with an ε₂ of 81 that is too damped to count as a plasmon. The lowest zero that is sharp, or has little loss, is the plasmon at 8.18 eV.", "For light polarised across c, the ε₂ of the transitions between bands is already over 1 at 0.3 eV, the lowest energy that is looked at, so no onset is given. A clear window, in which it stays under 1 just above the plasmon, is looked for only where the plasmon lies under 5 eV.", "The absorption of a small sphere of it in water has no strong, clear peak between 0.5 and 5 eV, but rises to 96 μm² per μm³ by 5 eV. The sphere's plasmon needs ε₁ near −3.5 and a small ε₂.", "From 0.87 eV to 1.24 eV, ε₁ is negative for one polarisation and positive for another, and that is the widest of several such stretches. But to count as hyperbolic it has to be larger in size than ε₂ in both, and no such range is 0.05 eV wide. Within that stretch it comes nearest at 1.08 eV, where ε is −9.4 + 51i across c and 8.4 + 43i along c."]}, "run_times": {"this_property": ["r²SCAN single point with independent-particle optics (12 atoms, 324 k-points, 162-point k-mesh for the optics, 205 bands, k·p interpolation between the k-points): 4.6 min on 4 vCPUs (Intel Xeon)."]}}